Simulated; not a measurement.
{"formula": "TmCu3Mn4O12", "space_group": "Im-3", "property": "magnetic ordering temperature, exchange couplings and magnons", "method": {"name": "r²SCAN linear response, with a classical Monte Carlo", "program": "Our DFT code and UppASD 6.0.2"}, "notes": ["The spins are turned slightly, with all the electrons free to relax, and the energy is mapped on E = −Σ J e·e over pairs of unit vectors, so a positive J favours parallel spins.", "The response leaves out the U with which the crystal was relaxed.", "The Curie–Weiss temperature is much rougher than an ordering temperature, and can have the wrong sign where couplings compete.", "A coupling's neighbours are the number of such pairs that an atom of its first site has, on average.", "The remaining notes are on the crystal's structure and ground state.", "Tm is calculated as trivalent, with its 4f electrons held in the core, so their moment and levels are left out. Its PAW file is pslibrary's, regenerated with an added f projector that was set by agreement with VASP.", "r²SCAN+U can choose the wrong magnetic order, or give one to a crystal that really has none."], "caution": "Some of these results are doubtful; see the notes after them.", "values": {"curie_temperature_without_4f_moments_K": 305, "mean_field_temperature_without_4f_moments_K": 346, "curie_weiss_temperature_without_4f_moments_K": 346, "model_keeps_the_order": true, "magnon_bandwidth_meV": 90, "spin_wave_stiffness_meV_Å2": 340, "exchange_stiffness_pJ_per_m": 7.2, "mean_spins_with_what_they_induce_μB": {"Mn": 2.5}, "chief_couplings": [{"pair": "Mn–Mn", "distance_Å": 3.62, "neighbours": 6, "J_meV": 3.09}, {"pair": "Mn–Mn", "distance_Å": 5.12, "neighbours": 12, "J_meV": 4.24}, {"pair": "Mn–Mn", "distance_Å": 6.27, "neighbours": 6, "J_meV": 1.59}, {"pair": "Mn–Mn", "distance_Å": 6.27, "neighbours": 2, "J_meV": -0.12}, {"pair": "Mn–Mn", "distance_Å": 7.24, "neighbours": 6, "J_meV": 2.87}, {"pair": "Mn–Mn", "distance_Å": 8.1, "neighbours": 12, "J_meV": -0.49}, {"pair": "Mn–Mn", "distance_Å": 8.1, "neighbours": 12, "J_meV": -0.2}]}, "structure": {"cell": {"a": 7.241}, "sites": [["Tm", "2a", 0, 0, 0], ["Cu", "6b", 0, 0.5, 0.5], ["Mn", "8c", 0.25, 0.25, 0.25], ["O", "24g", 0, 0.1772, 0.2959]], "relaxed_in": "r²SCAN+U (U = 3 eV on Cu and 1.7 eV on Mn)", "starting_structure": "a calculated one from the Materials Project"}, "ground_state": {"method": "r²SCAN+U", "program": "our DFT code", "energy_above_hull_meV_per_atom": 12, "magnetic_order_without_4f_moments": "ferrimagnetic"}, "notes_on_the_results": {"notes": ["An oxide or a halide without a gap is often a false metal, whose couplings can be far from the real crystal's.", "In this calculation it is a metal. The moment on Cu (0.57 μB) counts as induced, and not as a spin. Induced moments are by Hirshfeld's partitioning. The 4f spins of Tm are left out, since those electrons are held in the core. So these results are for the other spins alone. In the real crystal the 4f spins couple to those, which can change the order, its temperature and its magnons, most where the other spins' own couplings are weak.", "All of one atom's couplings add up to: Mn +89.4 meV. The model fades them out between 12 and 24 Å, and each sum is of the faded ones, though the chief couplings are given whole.", "In the model this order is stable against every small turn, so no spiral, canting or other order lies lower.", "The magnons are from linear spin-wave theory without anisotropy. The higher magnons would be broadened by the electrons' spin flips.", "The response is on a k-mesh of 512 points, with a smearing of 0.1 eV.", "A metal's distant couplings converge slowly. In our test on 142 metals of up to 16 atoms, by the force theorem, a k-mesh 1.5 times as fine, with the couplings faded out by 36 Å, changed the mean-field temperature by a median 1%. It changed those stiffnesses and magnon speeds that we would give as values by a median 3%, and one in ten by over 14%, and it reversed the order's stability against small turns in 9 of the metals.", "The remaining notes are on the crystal's structure and ground state.", "The ground state's Fermi level lies about 0.6 eV above a gap of about 0.4 eV, with 1 electron between them for every 20 atoms.", "The crystal comes out as a metal with its U, which suits insulators: a U favours moments, and an order of charges or orbitals that would open a gap can be missed."]}, "run_times": {"this_property": ["Our DFT code, r²SCAN single point (20 atoms, 5×5×5 k-mesh, spin-polarised, light settings): 20 s on 4 vCPUs (AMD EPYC).", "Our DFT code, r²SCAN single point with exchange couplings (20 atoms, 8×8×8 k-mesh, spin-polarised): 19 min on 8 vCPUs (Intel Xeon).", "UppASD, classical Heisenberg Monte Carlo temperature scan with the model's ground state and spin waves (4 spins and 2,424 couplings per cell, supercells of some thousands of spins): 5.0 min on 2 vCPUs (AMD EPYC).", "Together these used 2.7 vCPU-hours."]}}